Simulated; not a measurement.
{"formula": "BiScS3", "space_group": "P2_1/m", "property": "point defect", "of": {"defect": "Mg on Sc's site"}, "method": {"name": "HSE06 supercell at one k-point, with the atoms held where r²SCAN+rVV10 left them after a search in PBEsol, and corrected for its size", "program": "VASP 6.6.1, with our DFT code for the band gap and the permittivities, and pydefect 0.10.1 for the correction"}, "notes": ["Charges from +1 to −1 were calculated, in a supercell of 50 atoms whose images lie 10.0 Å apart. There, at one mean-value k-point, away from Γ, VASP relaxed ten defect structures with PBEsol, and then, with r²SCAN+rVV10, the best at each charge that the defect held. A relaxation stops, often at its first step in the second functional, once it is predicted to gain under 4 meV more in the first or 8 meV in the second, and that gain is counted. One that runs out of steps may have up to 50 meV left. The size correction (after Kumagai and Oba) uses a static permittivity of 13 to 47 by axis.", "Only the nearest neighbours are listed, so longer bonds may be left out.", "A shallow level's depth isn't the hybrid's own, since the model takes its mass and permittivity from the study in r²SCAN.", "The remaining notes are on the crystal's structure and ground state.", "Without spin–orbit coupling, the gap in r²SCAN+rVV10 of a compound of Pb, Bi or Po can be far wider than the real one, as it is in PbTe and Bi₂Te₃.", "With spin–orbit coupling a gap in r²SCAN+rVV10 is usually too narrow, so it needn't be nearer the real one than the gap without."], "caution": "Some of these results are doubtful; see the notes after them.", "values": {"host_band_gap_eV": 1.81, "stable_charges": [0, -1], "transition_levels": [{"charges": "0/-1", "above_valence_band_eV": 0.01, "below_conduction_band_eV": 1.8, "kind": "shallow acceptor"}]}, "structure": {"cell": {"a": 6.365, "b": 3.831, "c": 10.6, "beta": 103.85}, "sites": [["Bi", "2e", 0.1316, 0.25, 0.1599], ["Sc", "2e", 0.2622, 0.25, 0.5174], ["S", "2e", 0.5184, 0.25, 0.3557], ["S", "2e", 0.7262, 0.25, 0.9698], ["S", "2e", 0.9536, 0.25, 0.6301]], "relaxed_in": "r²SCAN+rVV10", "starting_structure": "a calculated one from the Alexandria database"}, "ground_state": {"method": "r²SCAN+rVV10", "program": "our DFT code", "energy_above_hull_meV_per_atom": 50, "magnetic_order": "none"}, "notes_on_the_results": {"notes": ["VASP then ran HSE06 on three of the defect's structures and on the perfect cell, with the atoms held. Those are the states that were stable in r²SCAN or might become so, and the hybrid hasn't tested any other charge. The valence-band top is the perfect cell's highest level, moved by r²SCAN's step from its k-point to the true top, and the gap of 1.8 eV is HSE06's by our DFT code. These values leave out spin–orbit coupling, which narrows the ground state's gap by 0.29 eV.", "As the Fermi level rises through the gap, the defect's charge goes from 0 to −1. (0/−1) is shallow: no deeper state of its hole was found, and a hydrogen-like model with a calculated band mass of 0.6 free-electron masses binds it by roughly 0.013 eV. No positive state was found to be stable in the gap (though the crossing (+1/−1) lies only 0.02 eV inside the valence band).", "Counting from the valence-band top, the study from r²SCAN+rVV10's energies, in the same gap, has (0/−1) shallow, about 0.013 eV from the valence-band top by a hydrogen-like model.", "At a charge of −1, it has 6 S at 2.55 to 2.74 Å, where Sc had 6 S at 2.53 to 2.64 Å.", "In HSE06 some of the charge is in a band at a charge of 0, so that state is left out.", "These further numbers aren't settled. A state at a charge of 0 isn't counted, since some of the charge is in a band. If it is counted, then by HSE06's own states, at +1, 0 and −1, (0/−1) lies 0.19 eV inside the valence band. The energy of so spread a hole depends on the cell. At its one k-point, the perfect crystal's highest filled level lies 0.46 eV below the valence-band top, and the hole gains up to 0.10 eV by exchange with itself."], "on_the_method": {"known_error": "Only two deep acceptors' levels were checked, which were 0.06 and 0.13 eV deeper than measured."}}, "run_times": {"this_property": ["Our DFT code, r²SCAN single point, 2 runs (10 atoms): 9 s (36 k-points) and 20 s (150 k-points) on 4 vCPUs (AMD EPYC).", "Our DFT code, r²SCAN single point with band energies (10 atoms, 36 k-points, bands at 101 k-points): 8 s on 16 vCPUs (AMD EPYC).", "Our DFT code, r²SCAN single point with band energies, 2 runs (10 atoms, 36 k-points): 10 s (bands at 24 k-points) and 13 s (bands at 10 k-points) on 4 vCPUs (AMD EPYC).", "Our DFT code, HSE06 single point with band energies (10 atoms, 60 k-points, bands at 1 k-point): 2.0 min on 16 vCPUs (AMD EPYC).", "Our DFT code, r²SCAN single point with band energies (10 atoms, 80 k-points, bands at 4 k-points): 11 s on 4 vCPUs (AMD EPYC).", "Our DFT code, r²SCAN DFPT Γ-point phonons, permittivity and Born charges with their ground state (10 atoms, 60 k-points, further k-points of its own for the field's response): 32 s on 16 vCPUs (AMD EPYC).", "pydefect, finite-size charge corrections, 15 runs: 2 to 3 s each on 4 vCPUs (AMD EPYC), summing to 43 s.", "Its runs, timed or not, include those on the perfect crystal, and the semilocal search for the defect's structures."]}}